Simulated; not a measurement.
{"formula": "Ba2Pd4Bi3As", "space_group": "P-4m2", "property": "electric field gradients and quadrupole couplings", "method": {"name": "r²SCAN+rVV10", "program": "dft", "known_error": "In our tests on 74 crystals, 83 quadrupole couplings of various elements lay typically 10% from the measured ones, and within 25% four times in five, though small ones can be far off."}, "notes": ["The gradients are for atoms at rest. Vzz is the tensor's principal value of largest size. A coupling is the size of eQVzz/h, for the isotope's tabulated quadrupole moment Q (Stone, IAEA, INDC(NDS)-0833, 2021, and for Bi arXiv:2503.19488). A site's number counts its element's sites in the structure's order. The gradients are calculated with harder PAW data than usual, which can change the gradients at elements other than Bi by about a tenth.", "Spin–orbit coupling is left out, which can move the gradients at and beside Bi. In our tests it moved some heavy elements' by next to nothing, and Bi's in Bi₂Se₃ by over half."], "caution": "Some of these results are doubtful; see the notes after them.", "structure": {"cell": {"a": 4.822, "c": 10.684}, "sites": [["Ba", "2g", 0, 0.5, 0.253], ["Pd", "1a", 0, 0, 0], ["Pd", "1b", 0.5, 0.5, 0], ["Pd", "2g", 0, 0.5, 0.612], ["Bi", "1c", 0.5, 0.5, 0.5], ["Bi", "2g", 0, 0.5, 0.8727], ["As", "1d", 0, 0, 0.5]], "relaxed_in": "r²SCAN+rVV10", "starting_structure": "a calculated one from the Alexandria database"}, "values": {"sites": {"Ba": {"Vzz_1e21_V_per_m2": -0.76, "asymmetry": 0.18, "isotope": "137Ba", "quadrupole_coupling_size_MHz": 4.34, "highest_NQR_line_MHz": 2.18}, "Pd1": {"Vzz_1e21_V_per_m2": null}, "Pd2": {"Vzz_1e21_V_per_m2": null}, "Pd3": {"Vzz_1e21_V_per_m2": null}, "Bi1": {"Vzz_1e21_V_per_m2": -51.7, "asymmetry": 0.0, "Vzz_axis": "along c", "isotope": "209Bi", "quadrupole_coupling_size_MHz": 527, "highest_NQR_line_MHz": 87.9}, "Bi2": {"Vzz_1e21_V_per_m2": 13.6, "asymmetry": 0.35, "Vzz_axis": "along c (towards a neighbouring Pd)", "isotope": "209Bi", "quadrupole_coupling_size_MHz": 139, "highest_NQR_line_MHz": 22.9}, "As": {"Vzz_1e21_V_per_m2": -10.9, "asymmetry": 0.0, "isotope": "75As", "quadrupole_coupling_size_MHz": 82.0, "highest_NQR_line_MHz": 41.0}}}, "ground_state": {"method": "r²SCAN+rVV10", "program": "dft", "energy_above_hull_meV_per_atom": 36, "magnetic_order": "none"}, "notes_on_the_results": {"notes": ["In 10²¹ V/m², Vzz comes out as +1.56 (asymmetry 0.00) at Pd1, +0.95 (asymmetry 0.00) at Pd2 and −0.57 (asymmetry 0.34) at Pd3. That isn't given as a value, since it's what is left of large parts that cancel, on which our codes have disagreed.", "By Löwdin's projections, Bi1's p orbital along the axis of Vzz holds 1.24 electrons, and the two across it 1.00 each on average; Bi2's p orbital along the axis of Vzz holds 1.10 electrons, and the two across it 1.17 each on average. These counts move charge from anions to cations, so they compare only between sites with like neighbours, and to about 0.03 electron. In our tests such counts followed large changes of a gradient, but not always those of about 10%.", "At Ba and As, a coarser mesh of k-points may change the gradient by up to a quarter, or by 0.04 × 10²¹ V/m² where it is small."]}, "run_times": {"this_property": ["r²SCAN+rVV10 single point with electric field gradients, 2 runs (10 atoms, 800 eV cutoff): 66 s (768 k-points) and 94 s (1,620 k-points) on 16 vCPUs (AMD EPYC).", "r²SCAN+rVV10 single point (10 atoms, 384 k-points): 57 s on 4 vCPUs (AMD EPYC).", "Together these used 46 vCPU-minutes."]}}